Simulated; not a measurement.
{"formula": "Gd2Ti2O5S2", "space_group": "I4/mmm", "property": "effective masses", "method": {"name": "r²SCAN without spin–orbit coupling or phonons, as the bare bands' conductivity masses, averaged over each edge's carriers at 300 K", "program": "The DFT code and BoltzTraP2 26.3.1", "known_error": "We have no test on magnets, whose masses depend strongly on the functional."}, "notes": ["A carrier's mass is the harmonic mean over directions.", "The distance to the next band is the least at one k-point, among the states within 0.1 eV of the edge.", "Spin–orbit coupling on its heavy atoms can change the masses markedly.", "The moments are held in their order, which a real crystal may have lost at 300 K. Another order, even of nearly the same energy, can halve or double a heavy mass.", "Values are capped at 50 mₑ. A heavier mass is only rough, and the interpolation's noise can make it far too light.", "The remaining notes are on the crystal's structure and ground state.", "The gap in r²SCAN is typically 20 to 30% too narrow, by our tests.", "r²SCAN can choose the wrong magnetic order, or give one to a crystal that really has none."], "caution": "Some of these results are doubtful; see the notes after them.", "values": {"electron_mass_mₑ": 0.93, "electron_masses_by_direction_mₑ": {"in the ab plane": 0.62, "along c": "over 50"}, "electron_density_of_states_mass_mₑ": 2.1, "effective_density_of_conduction_states_at_300_K_per_cm3": 7.7e+19, "distance_to_the_next_conduction_band_of_its_spin_eV": 0.02, "hole_mass_mₑ": 0.8, "hole_masses_by_direction_mₑ": {"in the ab plane": 0.54, "along c": "over 50"}, "hole_density_of_states_mass_mₑ": 2.5, "effective_density_of_valence_states_at_300_K_per_cm3": 9.9e+19, "distance_to_the_next_valence_band_of_its_spin_eV": 0.0}, "structure": {"cell": {"a": 3.795, "c": 23.057}, "sites": [["Gd", "4e", 0, 0, 0.3339], ["Ti", "4e", 0, 0, 0.0779], ["O", "2a", 0, 0, 0], ["O", "8g", 0, 0.5, 0.098], ["S", "4e", 0, 0, 0.2041]], "relaxed_in": "r²SCAN", "starting_structure": "a calculated one, made by putting other elements into a structure from the Materials Project or the Crystallography Open Database and relaxing it with the learned potential PET-OMat"}, "ground_state": {"method": "r²SCAN", "program": "dft", "energy_above_hull_meV_per_atom": 0, "magnetic_order": "antiferromagnetic"}, "notes_on_the_results": {"notes": ["Electrons: 0.62 mₑ in the ab plane and 13000 along c, with a harmonic mean of 0.93. Their density-of-states mass, with all bands and valleys, is 2.12 mₑ. At the edge's own wavevector, the next band of its spin lies 0.03 eV higher. Among the states within 0.1 eV of the edge, that vertical distance falls to about 0.02 eV.", "Holes: 0.54 mₑ in the ab plane and 95 along c, with a harmonic mean of 0.80. Their density-of-states mass, with all bands and valleys, is 2.49 mₑ. Two bands of one spin meet at the edge, to within 5 meV.", "The gap of these bands, 1.16 eV, is well under HSE06's, 1.98, so their edges may be other states than the real ones, or have other shapes.", "The magnetic cell is twice as large as the crystal's primitive cell. That folds the bands, so the next band can be the same one, brought from another wavevector."]}, "run_times": {"this_property": ["r²SCAN single point with band energies, 6 runs (22 atoms, 196 k-points, spin-polarised): from 25 s (bands at 59 k-points) to 78 s (bands at 320 k-points) on 16 vCPUs, summing to 5.5 min.", "BoltzTraP2, band interpolation and Boltzmann transport (22 atoms, 10 bands, 606 irreducible k-points): 33 s on 4 vCPUs (Intel Xeon).", "Together these used 90 vCPU-minutes."]}}